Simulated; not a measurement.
{"formula": "CaNpCl6", "space_group": "C2/m", "property": "magnetic ground state among collinear orders", "method": {"name": "r²SCAN+rVV10", "program": "dft", "known_error": "On compounds of Ce, Yb and the actinides in our tests, it told rightly whether a magnet has a net moment or is an antiferromagnet in 29 of 41, and gave moments to 30 of 43 that have no magnetic order."}, "notes": ["The moments are spins alone, and a site's is that within a sphere whose radius is about 0.4 of its atom's shortest bond.", "The values with spin–orbit coupling rest on a further run, with no atom moved and the spins started along c. All the others leave it out. A small change in an actinide's spin doesn't show that the coupling matters little.", "A partly filled 5f shell has several states in r²SCAN, and a calculation can end in one that is up to 0.1 eV per atom above the lowest, with another gap and another ranking of the magnetic orders.", "The moments on neptunium are the spins alone, without the orbital moment, which opposes the spin and is usually as large or larger. The real moments on neptunium, and their order, may be quite different, or they may vanish.", "The fillings of the 5f orbitals in these states weren't compared, so some of the difference between them may not be a coupling of the spins.", "r²SCAN puts the filled 5f levels of neptunium too high and the empty ones too low, so the real gap may be much wider than r²SCAN's, as it was by 1.5 to 2 eV in our tests of three dioxides.", "With spin–orbit coupling a gap in r²SCAN+rVV10 is usually too narrow, so it needn't be nearer the real one than the gap without."], "caution": "Some of these results are doubtful; see the notes after them.", "structure": {"cell": {"a": 6.673, "b": 10.892, "c": 6.647, "beta": 105.91}, "sites": [["Ca", "2a", 0, 0, 0], ["Np", "2d", 0, 0.5, 0.5], ["Cl", "4i", 0.2471, 0, 0.7358], ["Cl", "8j", 0.2343, 0.3374, 0.7453]], "relaxed_in": "r²SCAN+rVV10", "starting_structure": "a calculated one from the Alexandria database"}, "values": {"magnetic_order": "antiferromagnetic", "kind_of_order_is_decided_in_this_method": true, "net_moment_μB_per_formula_unit": 0.0, "site_moments_μB": {"Np": [2.85, -2.85]}, "with_spin_orbit": {"sizes_of_spin_moments_μB": {"Np": 2.71}}, "without_it_on_the_same_k_points": {"sizes_of_spin_moments_μB": {"Np": 2.85}}, "list_of_orders": [{"order": "the ground state's order (spins opposed in half of the Np–Np pairs at 6.38 Å and all at 6.63 Å)", "energy_meV_per_magnetic_atom": -159}, {"order": "spins opposed in half of the Np–Np pairs at 6.38 Å and none at 6.63 Å", "energy_meV_per_magnetic_atom": -153}, {"order": "spins opposed in all of the Np–Np pairs at 6.38 Å and none at 6.63 Å", "energy_meV_per_magnetic_atom": -0.2}, {"order": "parallel spins", "energy_meV_per_magnetic_atom": 0}]}, "ground_state": {"method": "r²SCAN+rVV10", "program": "dft", "energy_above_hull_meV_per_atom": 15}, "notes_on_the_results": {"notes": ["By their coarse meshes of k-points, the list's energies can be several meV off.", "Another structure of this formula, one from Alexandria in space group R-3, lies 15 meV per atom below the crystal.", "Spins are opposed in half of the Np–Np pairs at 6.39 Å and in all at 6.65 Å. The spins form alternating (1 1 −1) layers, 4.8 Å apart. With its spins parallel, the net moment is 3.00 μB per formula unit, which counts the spin outside the spheres too.", "This is the lowest state found from 11 collinear starts. The list's distances and energies, per Np, are from rougher runs with fewer k-points, on the structure relaxed from parallel spins. With the two compared states relaxed and with the full k-points, this state lies 157 meV per Np below parallel spins. The list leaves out further states, from +0.2 up."]}}